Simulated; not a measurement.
{"formula": "C15H8F3NO2", "space_group": "Cc", "property": "electric field gradients and quadrupole couplings", "method": {"name": "r²SCAN+rVV10", "program": "dft", "known_error": "In our tests on 74 crystals, 83 quadrupole couplings of various elements lay typically 10% from the measured ones, and within 25% four times in five, though small ones can be far off."}, "notes": ["The gradients are for atoms at rest. Vzz is the tensor's principal value of largest size. A coupling is the size of eQVzz/h, for the isotope's tabulated quadrupole moment Q (Stone, IAEA, INDC(NDS)-0833, 2021). A site's number counts its element's sites in the structure's order.", "Our tests had no ²H, and no ¹⁴N in a molecule. Where water or a CH₃, NH₃ or NH₄ group turns, a measured coupling is an average, and can be far smaller.", "The remaining notes are on the crystal's structure and ground state.", "In a crystal of molecules, the gap in r²SCAN+rVV10 was typically 35 to 45% narrower than by G₀W₀ in our tests."], "values": {"sites": {"C1": {"Vzz_1e21_V_per_m2": 3.33, "asymmetry": 0.07}, "C2": {"Vzz_1e21_V_per_m2": 3.23, "asymmetry": 0.07}, "C3": {"Vzz_1e21_V_per_m2": 3.34, "asymmetry": 0.03}, "C4": {"Vzz_1e21_V_per_m2": 3.28, "asymmetry": 0.05}, "C5": {"Vzz_1e21_V_per_m2": -4.24, "asymmetry": 0.03}, "C6": {"Vzz_1e21_V_per_m2": -1.84, "asymmetry": 0.61}, "C7": {"Vzz_1e21_V_per_m2": 2.87, "asymmetry": 0.15}, "C8": {"Vzz_1e21_V_per_m2": 2.96, "asymmetry": 0.15}, "C9": {"Vzz_1e21_V_per_m2": 3.04, "asymmetry": 0.15}, "C10": {"Vzz_1e21_V_per_m2": 3.18, "asymmetry": 0.19}, "C11": {"Vzz_1e21_V_per_m2": -3.0, "asymmetry": 0.06}, "C12": {"Vzz_1e21_V_per_m2": 3.33, "asymmetry": 0.78}, "C13": {"Vzz_1e21_V_per_m2": 3.3, "asymmetry": 0.79}, "C14": {"Vzz_1e21_V_per_m2": 2.61, "asymmetry": 0.52}, "C15": {"Vzz_1e21_V_per_m2": 2.54, "asymmetry": 0.53}, "H1": {"Vzz_1e21_V_per_m2": 2.84, "asymmetry": 0.04, "isotope": "2H", "quadrupole_coupling_size_MHz": 0.197, "highest_NQR_line_MHz": 0.15}, "H2": {"Vzz_1e21_V_per_m2": 2.87, "asymmetry": 0.05, "isotope": "2H", "quadrupole_coupling_size_MHz": 0.198, "highest_NQR_line_MHz": 0.151}, "H3": {"Vzz_1e21_V_per_m2": 2.87, "asymmetry": 0.06, "isotope": "2H", "quadrupole_coupling_size_MHz": 0.198, "highest_NQR_line_MHz": 0.151}, "H4": {"Vzz_1e21_V_per_m2": 2.85, "asymmetry": 0.06, "isotope": "2H", "quadrupole_coupling_size_MHz": 0.197, "highest_NQR_line_MHz": 0.15}, "H5": {"Vzz_1e21_V_per_m2": 2.87, "asymmetry": 0.06, "isotope": "2H", "quadrupole_coupling_size_MHz": 0.198, "highest_NQR_line_MHz": 0.152}, "H6": {"Vzz_1e21_V_per_m2": 2.8, "asymmetry": 0.07, "isotope": "2H", "quadrupole_coupling_size_MHz": 0.193, "highest_NQR_line_MHz": 0.148}, "H7": {"Vzz_1e21_V_per_m2": 2.76, "asymmetry": 0.07, "isotope": "2H", "quadrupole_coupling_size_MHz": 0.191, "highest_NQR_line_MHz": 0.146}, "H8": {"Vzz_1e21_V_per_m2": 2.86, "asymmetry": 0.04, "isotope": "2H", "quadrupole_coupling_size_MHz": 0.198, "highest_NQR_line_MHz": 0.15}, "O1": {"Vzz_1e21_V_per_m2": -15.2, "asymmetry": 0.05, "isotope": "17O", "quadrupole_coupling_size_MHz": 9.42, "highest_NQR_line_MHz": 2.82}, "O2": {"Vzz_1e21_V_per_m2": -15.3, "asymmetry": 0.07, "isotope": "17O", "quadrupole_coupling_size_MHz": 9.48, "highest_NQR_line_MHz": 2.84}, "N": {"Vzz_1e21_V_per_m2": -7.61, "asymmetry": 0.19, "Vzz_axis": "at 89° to its shortest bond (to C)", "isotope": "14N", "quadrupole_coupling_size_MHz": 3.76, "highest_NQR_line_MHz": 3.0}, "F1": {"Vzz_1e21_V_per_m2": 27.1, "asymmetry": 0.06}, "F2": {"Vzz_1e21_V_per_m2": 27.0, "asymmetry": 0.05}, "F3": {"Vzz_1e21_V_per_m2": 27.2, "asymmetry": 0.05}}}, "structure": {"cell": {"a": 27.087, "b": 5.589, "c": 7.75, "beta": 95.44}, "sites": [["C", "4a", 0, 0.0156, 0], ["C", "4a", 0.0035, 0.4574, 0.8216], ["C", "4a", 0.0452, 0.1192, 0.9692], ["C", "4a", 0.047, 0.3369, 0.8816], ["C", "4a", 0.1674, 0.1918, 0.3124], ["C", "4a", 0.2226, 0.2057, 0.3243], ["C", "4a", 0.2457, 0.4088, 0.2655], ["C", "4a", 0.2505, 0.0168, 0.3991], ["C", "4a", 0.2971, 0.4224, 0.2805], ["C", "4a", 0.3018, 0.0292, 0.4144], ["C", "4a", 0.3247, 0.232, 0.3547], ["C", "4a", 0.4048, 0.4272, 0.4538], ["C", "4a", 0.4073, 0.0672, 0.3049], ["C", "4a", 0.4573, 0.3639, 0.4401], ["C", "4a", 0.4589, 0.1473, 0.3528], ["H", "4a", 0.0046, 0.3744, 0.2525], ["H", "4a", 0.0795, 0.0296, 0.0141], ["H", "4a", 0.0826, 0.4126, 0.8596], ["H", "4a", 0.2237, 0.4464, 0.7053], ["H", "4a", 0.2323, 0.1398, 0.9456], ["H", "4a", 0.316, 0.4237, 0.7327], ["H", "4a", 0.3242, 0.1158, 0.972], ["H", "4a", 0.4984, 0.3472, 0.0681], ["O", "4a", 0.3878, 0.4025, 0.0242], ["O", "4a", 0.3927, 0.109, 0.7253], ["N", "4a", 0.3769, 0.243, 0.3693], ["F", "4a", 0.1456, 0.3174, 0.1775], ["F", "4a", 0.1489, 0.2805, 0.4562], ["F", "4a", 0.1506, 0.0351, 0.7952]], "relaxed_in": "r²SCAN+rVV10", "starting_structure": "a measured one from the Crystallography Open Database"}, "ground_state": {"method": "r²SCAN+rVV10", "program": "dft", "energy_above_hull_meV_per_atom": 269, "magnetic_order": "none"}, "notes_on_the_results": {"notes": ["By Löwdin's projections, N's p orbital along the axis of Vzz holds 1.54 electrons, and the two across it 1.19 each on average. These counts move charge from anions to cations, so they compare only between sites with like neighbours, and to about 0.03 electron. In our tests such counts followed large changes of a gradient, but not always those of about 10%.", "The remaining notes are on the crystal's structure and ground state.", "Its volume ends 5% smaller than in the measured structure from which it began. The calculation leaves out thermal and zero-point expansion."]}, "run_times": {"this_property": ["r²SCAN+rVV10 single point with electric field gradients (58 atoms, 80 k-points): 27 s on 16 vCPUs (AMD EPYC).", "r²SCAN+rVV10 single point (58 atoms, 80 k-points): 53 s on 16 vCPUs (AMD EPYC).", "Together these used 21 vCPU-minutes."]}}